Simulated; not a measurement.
{"formula": "K2CrMoN4", "space_group": "P1", "property": "magnetic ground state among collinear orders", "method": {"name": "r²SCAN", "program": "our DFT code", "known_error": "On insulators without a U in our tests, it told rightly whether a magnet has a net moment or is an antiferromagnet in 124 of 135, missed measured ordered moments by 0.4 μB on average, and gave an order to 9 of 22 that really have none. Its competing phases and elements may have used any of our builds. Put on one zero, their energies agreed within 0.13 meV per atom in nine of ten, but about one magnetic run in fifty ended in another state."}, "notes": ["The moments are spins alone, and a site's is that within a sphere whose radius is about 0.4 of its atom's shortest bond.", "A label such as N2 counts that element's sites, in the structure's order."], "caution": "Some of these results are doubtful; see the notes after them.", "structure": {"cell": {"a": 5.684, "b": 5.686, "c": 5.725, "alpha": 61.07, "beta": 60.96, "gamma": 60.06}, "sites": [["K", "1a", 0, 0, 0], ["K", "1a", 0.2511, 0.2482, 0.2351], ["Cr", "1a", 0.5045, 0.4962, 0.4945], ["Mo", "1a", 0.7562, 0.7474, 0.7378], ["N", "1a", 0.1368, 0.5652, 0.5564], ["N", "1a", 0.5173, 0.7263, 0.6196], ["N", "1a", 0.6842, 0.1276, 0.6681], ["N", "1a", 0.689, 0.565, 0.1219]], "relaxed_in": "r²SCAN", "starting_structure": "a calculated one from the Open Quantum Materials Database"}, "values": {"magnetic_order": "antiferromagnetic", "kind_of_order_is_decided_in_this_method": true, "net_moment_μB_per_formula_unit": 0.0, "site_moments_μB": {"Cr": [1.24, -1.24], "Mo": [0.08, -0.08], "N2": [0.05, -0.05], "N1": [0.06, -0.06], "N4": [0.06, -0.06], "N3": [0.04, -0.04]}, "list_of_orders": [{"order": "the ground state's order (spins opposed in half of the Cr–Cr pairs at 5.70 Å and half at 5.74 Å)", "energy_meV_per_magnetic_atom": -25}, {"order": "spins opposed in all of the Cr–Cr pairs at 5.70 Å and half at 5.74 Å", "energy_meV_per_magnetic_atom": -16.0}, {"order": "spins opposed in none of the Cr–Cr pairs at 5.70 Å and all at 5.74 Å", "energy_meV_per_magnetic_atom": -9.8}, {"order": "parallel spins", "energy_meV_per_magnetic_atom": 0}]}, "ground_state": {"method": "r²SCAN", "program": "our DFT code", "energy_above_hull_meV_per_atom": 40}, "repeats": [{"of": "relaxation and ground state", "report": ["VASP relaxed K₂CrMoN₄ again in r²SCAN, from our DFT code's structure but with its own starting spins, with VASP's own PAW files and energies of the elements. Our DFT code's values are in brackets.", "It has space group P1, with a = 5.704 Å (5.684 Å), b = 5.701 Å (5.686 Å), c = 5.710 Å (5.725 Å), α = 60.90° (61.07°), β = 60.85° (60.96°), γ = 59.93° (60.06°), and no atom shifted by more than 0.093 Å within the cell.", "Formation energy: −0.584 eV per atom (−0.579).", "Volume: 16.62 Å³ per atom (16.61).", "Gap: 0.26 eV (0.25).", "Net moment: 0.00 μB per formula unit (0.00).", "Largest site moment: 1.26 μB (1.24).", "Magnetism: antiferromagnetic, with no net moment. Spins are opposed in 1/4 of the Cr–Cr pairs at 5.70 Å and in all at 5.78 Å. The spins form alternating (001) layers, 4.7 Å apart. The moments within atomic spheres, whose radii are about 0.4 of each atom's shortest bond and so grow with it, are Cr ±1.26, Mo ±0.08, N2 ±0.05, N1 ±0.05, N4 ±0.06, N3 ±0.04 μB.", "This is the lowest state found from 26 collinear starts. On one structure close to the final one, rougher runs with fewer k-points give the states these energies in meV per Cr, by the share of Cr–Cr pairs that are opposed: this order (1/4 at 5.70 Å and all at 5.78 Å), −40; half at 5.70 Å and half at 5.78 Å, −26; 3/4 at 5.70 Å and none at 5.78 Å, −18.2; 3/4 at 5.70 Å and half at 5.78 Å, −18.0; parallel, 0. With each relaxed and with the full k-points, this state lies 33 meV per Cr below parallel spins. The list leaves out further states, from −17.5 up."], "run_times": {"this_calculation": ["VASP, r²SCAN single point (16 atoms, 24 k-points, spin-polarised, light settings): 7.9 min on 4 vCPUs (Intel Xeon).", "VASP, r²SCAN single point, 34 runs: from 4.6 min (16 atoms, 120 k-points, spin-polarised, light settings) to 38 min (32 atoms, 60 k-points, spin-polarised, light settings) on 16 vCPUs, summing to 12 h.", "The learned potential PET-OMat, finite-difference Hessian to precondition DFT's relaxation, 3 runs (16 atoms): 8 to 15 s each on 4 vCPUs (AMD EPYC), summing to 31 s.", "VASP, r²SCAN relaxation (16 atoms, 96 k-points, spin-polarised, 8 steps): 38 min on 32 vCPUs (AMD EPYC).", "VASP, r²SCAN relaxation, 2 runs (16 atoms): 14 min (32 k-points, spin-polarised, 6 steps) and 27 min (96 k-points, 5 steps) on 16 vCPUs (AMD EPYC).", "VASP, r²SCAN single point with band energies (16 atoms, 96 k-points, bands at 340 k-points, spin-polarised): 66 min on 32 vCPUs (AMD EPYC).", "Together these used 266 vCPU-hours."]}}], "notes_on_the_results": {"notes": ["By their coarse meshes of k-points, the list's energies can be several meV off.", "The crystal's relaxation began in space group I-4 with 8 atoms in the primitive cell, and didn't keep that symmetry.", "Spins are parallel out to 5.69 Å, and opposed in all of the Cr–Cr pairs at 5.73 Å and in all at 5.79 Å. The spins form alternating (001) layers, 4.7 Å apart.", "This is the lowest state found from nine collinear starts. The list's distances and energies, per Cr, are from rougher runs with fewer k-points, on the structure relaxed from parallel spins. With the two compared states relaxed and with the full k-points, this state lies 35 meV per Cr below parallel spins. The list leaves out the state without moments, which lies at +366.", "Calculated moments can open a gap as narrow as this crystal's in one that is really a metal, as r²SCAN's do in TaSe₂, though a real gap may also be wider."]}}